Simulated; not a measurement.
{"title": "The binding of Al–H pairs in Ir", "host": {"structure": "face-centred cubic", "space_group": "Fm-3m (225)", "sites_in_the_supercell": 108, "its_shortest_side_Å": 11.6}, "method": "Plane-wave PAW DFT in VASP 6.6.1, at 0 K and with no zero-point energy, in one periodic supercell of the ideal crystal. The learned potential PET-MAD proposed starts, and r²SCAN relaxed them. PBEsol and RPBE are single points on those structures, scaled to each one's own volume, and might themselves prefer others. All three share r²SCAN's corrections for a denser k-mesh and for elastic images. Relaxations were at a fixed lattice, at 420 eV on a 2×2×2 shifted mesh. The pairs' began shaken, and any symmetry that they nearly ended with was then made exact. The guests' values are from final single points at 500 eV, on a 4×4×4 shifted mesh, with Gaussian smearing of 0.2 eV extrapolated to none. The denser mesh is 6×6×6 shifted, with r²SCAN's density held, so VASP warns of its stress and forces, which aren't used. The potential relaxed 33 placings of the pair, and r²SCAN 5 of those: the nearest few, and the potential's lowest. So a lower form, or a bound one further apart, can have been missed. Of the forms that the potential's lowest led to, 1 lay over 0.12 eV above r²SCAN's lowest at the relaxations' settings, and went no further. Sites are compared without the correction for images, with a replaced atom going to the bulk. No run with a guest had spin.", "definitions": "A binding energy is the total energy of the two lone guests' cells, less that of the pair's cell and the perfect one, so it's positive where they attract. It's corrected for each cell's elastic energy with its periodic images, by point dipoles in an anisotropic continuum, from r²SCAN's stresses and stiffness in all three methods. Each guest is on the site that r²SCAN found lowest for it alone, of those listed as tried, and may shift in a pair. Only the lowest place of each sort is given, and another, such as a second kind of void, can lie within 0.03 eV. The host lacks only the atoms that the guests replace. No further vacancy, antisite or third guest takes part, and nothing precipitates, though any of those may lie far lower. Spins are collinear, with no spin–orbit coupling. A relaxation volume is that by which the free crystal would swell, and a moment is that in the atom's own sphere. A guest's neighbours are the host's atoms up to 0.35 Å beyond its nearest. A lone guest's offset of under 0.1 Å from its site may only be left from a shaken start.", "lab_check": "Pairs of a substitutional and an interstitial guest missed our mark against measurements. For O with Ti, V and Ta in Nb, r²SCAN binds too weakly by 0.19, 0.14 and 0.24 eV (27, 25 and 80%), so its mean error is 37% of their mean binding, where the mark was 30%. The signs and the order are right. Those measurements (Lauf and Altstetter, Acta Metall. 27, 1979) rest on a model of trapping in alloys of a few per cent. No other host, and no interstitial but O, was checked.", "known_errors": "The cell's size is probably the largest error. Going from 108 to 256 atoms moved r²SCAN's binding energy of the closest pair by 0.004 eV (2%) for Al–Al in Cu and 0.005 (10%) for Cu–Cu in Al, but by 0.08 (48%) for Ti–O in Al, whose greatest fell by 0.06 (60%). So one of under about 0.1 eV may be the cell's, even where the methods agree. Relaxing at the coarser settings can leave 0.02 eV, which is 20% of a weak binding of 0.1 eV. In five cases, denser meshes moved r²SCAN's by up to 0.024 eV (at most 14% of a case's largest), and the other two methods', with the shared correction, by up to 0.04 (at most 42%). In two, a higher cutoff with harder datasets moved them by up to 0.008 eV (5%). Those tests moved a lone guest's relaxation volume by up to 1.3 Å³ (20%). A harder search with the same potential, from another seed, found no lower pair in 6 of 6 cases. All these tests were in Al or Cu, but for one of the self-consistent mesh in Mo. Halving the smearing moves a binding energy by 0.005 eV on average (5% of a weak one), and by up to 0.025. No second code has repeated these values.", "host's_volume_per_atom_Å³": {"r²SCAN": 14.3, "PBEsol": 14.09, "RPBE": 14.69}, "lone_guests_in_r²SCAN": {"Al": {"site": "in place of Ir", "neighbours_Å": "12 Ir at 2.71", "off_its_site_Å": 0.0, "Bader_charge": 2.24, "relaxation_volume_Å³": -0.8, "principal_elastic_dipoles_eV": [-2.0, -2.0, -2.0]}, "H": {"site": "between the sites", "other_sites_tried_eV_above_it": {"off-centre in a vacancy of Ir": 0.67}, "neighbours_Å": "1 Ir at 1.93, 4 Ir at 1.97, 1 Ir at 2.01", "Bader_charge": 0.01, "relaxation_volume_Å³": 2.6, "principal_elastic_dipoles_eV": [6.1, 6.1, 6.1]}}, "pairs": [{"distance_Å": 1.83, "binding_energy_eV": {"r²SCAN": -0.033, "PBEsol": -0.166, "RPBE": -0.084}, "of_which_the_corrections_eV": {"for_images": 0.0, "to_the_densest_mesh": -0.004}, "r²SCAN": {"shared_neighbours": 3, "change_in_relaxation_volume_Å³": 0.7, "host's_largest_move_Å": 0.08, "Al": {"neighbours_Å": "3 Ir at 2.59, 6 Ir at 2.72, 3 Ir at 2.94", "off_its_site_Å": 0.19, "Bader_charge": 2.25}, "H": {"neighbours_Å": "3 Ir at 1.75", "Bader_charge": -0.31}}}, {"distance_Å": 2.14, "binding_energy_eV": {"r²SCAN": 0.025, "PBEsol": 0.023, "RPBE": 0.019}, "of_which_the_corrections_eV": {"for_images": -0.001, "to_the_densest_mesh": -0.001}, "r²SCAN": {"shared_neighbours": 4, "change_in_relaxation_volume_Å³": 0.0, "host's_largest_move_Å": 0.06, "Al": {"neighbours_Å": "4 Ir at 2.66, 4 Ir at 2.72, 1 Ir at 2.79, 3 Ir at 2.80", "off_its_site_Å": 0.08, "Bader_charge": 2.25}, "H": {"neighbours_Å": "1 Ir at 1.86, 1 Ir at 1.92, 2 Ir at 1.96, 1 Ir at 2.00", "Bader_charge": -0.06}}}, {"distance_Å": 3.31, "binding_energy_eV": {"r²SCAN": 0.064, "PBEsol": 0.061, "RPBE": 0.058}, "of_which_the_corrections_eV": {"for_images": -0.002, "to_the_densest_mesh": 0.001}, "r²SCAN": {"shared_neighbours": 3, "change_in_relaxation_volume_Å³": 0.0, "host's_largest_move_Å": 0.04, "Al": {"neighbours_Å": "3 Ir at 2.71, 9 Ir at 2.72", "off_its_site_Å": 0.01, "Bader_charge": 2.24}, "H": {"neighbours_Å": "3 Ir at 1.95, 3 Ir at 1.99", "Bader_charge": 0.01}}}, {"distance_Å": 4.3, "binding_energy_eV": {"r²SCAN": 0.028, "PBEsol": 0.022, "RPBE": 0.022}, "of_which_the_corrections_eV": {"for_images": -0.002, "to_the_densest_mesh": -0.002}, "r²SCAN": {"shared_neighbours": 1, "change_in_relaxation_volume_Å³": 0.0, "host's_largest_move_Å": 0.06, "Al": {"neighbours_Å": "1 Ir at 2.68, 1 Ir at 2.70, 6 Ir at 2.71, 4 Ir at 2.72", "off_its_site_Å": 0.01, "Bader_charge": 2.24}, "H": {"neighbours_Å": "1 Ir at 1.95, 2 Ir at 1.97, 2 Ir at 1.98, 1 Ir at 2.00", "Bader_charge": 0.0}}}], "greatest_binding_energy_of_these_eV": {"r²SCAN": 0.064, "PBEsol": 0.061, "RPBE": 0.058}, "the_methods'_agreement": {"the_closest_form": "repels in r²SCAN, PBEsol and RPBE", "each_method's_lowest_form": "attracts in r²SCAN, PBEsol and RPBE", "methods_that_prefer_another_form_than_r²SCAN's_by_over_0.02_eV": "none"}, "pairing_constant": {"about": "The number of pairs over the product of the lone guests' numbers, all three counted per host atom, in a dilute solution at equilibrium. It's summed over the listed forms that bind, each by its number of orientations, and has no vibrational or magnetic entropy, so it's good only to an order of magnitude at best. It's less sure where a lone guest rattles on its site, as F does in Cu, whose 24 orientations could as well count as one. The guests may not move fast enough to reach it.", "log10_at_100_°C": {"r²SCAN": 2.1, "PBEsol": 2.1, "RPBE": 2.0}, "log10_at_400_°C": {"r²SCAN": 1.9, "PBEsol": 1.8, "RPBE": 1.8}}, "atoms_near_r²SCAN's_lowest_pair_Å": "Al 0.00 0.00 0.00; H 1.91 -1.91 1.91; Ir 1.92 0.04 1.92; Ir -0.04 -1.92 1.92; Ir 1.92 -1.92 -0.04; Ir 1.93 -3.90 1.93; Ir 3.90 -1.93 1.93; Ir 1.93 -1.93 3.90; Ir -1.91 1.91 0.00; Ir -1.91 0.00 -1.91; Ir 0.00 1.91 -1.91; Ir -1.92 0.00 1.92; Ir 0.00 1.92 1.92; Ir 1.92 1.92 0.00; Ir -1.92 -1.92 0.00; Ir 1.92 0.00 -1.92; Ir 0.00 -1.92 -1.92; Ir 0.00 0.00 3.86; Ir 3.86 0.00 0.00; Ir 0.00 -3.86 0.00; Ir 3.87 0.00 3.87; Ir 0.00 -3.87 3.87; Ir 3.87 -3.87 0.00; Ir 3.86 -3.86 3.86", "run_times": ["a reference's energy against its size, by r²SCAN in VASP (1 atoms): 72 s on 32 vCPUs (AMD EPYC).", "a reference's energy against its size, by PBEsol in VASP (1 atoms): 39 s on 32 vCPUs (AMD EPYC).", "a reference's energy against its size, by RPBE in VASP (1 atoms): 39 s on 32 vCPUs (AMD EPYC).", "a relaxation by r²SCAN at the quick settings, in VASP, 11 runs (108 to 109 atoms): 676 to 2,696 s each on 32 vCPUs (AMD EPYC, Intel Xeon).", "the strained host, for its stiffness, by r²SCAN in VASP, 6 runs (1 atoms): 313 to 358 s each on 32 vCPUs (AMD EPYC, Intel Xeon).", "tests of the perfect cell for a distortion and a moment, by r²SCAN in VASP (108 atoms): 4,508 s on 32 vCPUs (AMD EPYC).", "a single point by r²SCAN at the final settings, and on a denser mesh with its density held, in VASP, 8 runs (108 to 109 atoms): 1,777 to 10,749 s each on 32 vCPUs (AMD EPYC, Intel Xeon).", "a search with the learned potential PET-MAD, 6 runs: 41 to 266 s each on 8 vCPUs (AMD EPYC, Intel Xeon).", "a single point by PBEsol at the final settings, in VASP, 7 runs (108 to 109 atoms): 328 to 1,726 s each on 32 vCPUs (AMD EPYC, Intel Xeon).", "a single point by RPBE at the final settings, in VASP, 7 runs (108 to 109 atoms): 547 to 3,020 s each on 32 vCPUs (AMD EPYC)."]}